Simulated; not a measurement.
{"formula": "RbAsIF3", "space_group": "P-1", "property": "electric field gradients and quadrupole couplings", "method": {"name": "r²SCAN", "program": "dft", "known_error": "In our tests on 74 crystals, 83 quadrupole couplings of various elements lay typically 10% from the measured ones, and within 25% four times in five, though small ones can be far off."}, "notes": ["The gradients are for atoms at rest. Vzz is the tensor's principal value of largest size. A coupling is the size of eQVzz/h, for the isotope's tabulated quadrupole moment Q (Stone, IAEA, INDC(NDS)-0833, 2021). A site's number counts its element's sites in the structure's order.", "Spin–orbit coupling is left out, which can move the gradients at and beside I. In our tests it moved some heavy elements' by next to nothing, and Bi's in Bi₂Se₃ by over half.", "The remaining notes are on the crystal's structure and ground state.", "The gap of a halide in r²SCAN is typically 25 to 35% too narrow, by our tests.", "With spin–orbit coupling a gap in r²SCAN is usually too narrow, so it needn't be nearer the real one than the gap without."], "caution": "Some of these results are doubtful; see the notes after them.", "values": {"sites": {"Rb": {"Vzz_1e21_V_per_m2": -1.54, "asymmetry": 0.77, "isotope": "87Rb", "quadrupole_coupling_size_MHz": 4.97, "highest_NQR_line_MHz": 2.72}, "As": {"Vzz_1e21_V_per_m2": -23.0, "asymmetry": 0.11, "isotope": "75As", "quadrupole_coupling_size_MHz": 173, "highest_NQR_line_MHz": 86.6}, "I": {"Vzz_1e21_V_per_m2": -7.57, "asymmetry": 0.87, "Vzz_axis": "at 71° to its shortest bond (to As)", "isotope": "127I", "quadrupole_coupling_size_MHz": 126, "highest_NQR_line_MHz": 34.0}, "F1": {"Vzz_1e21_V_per_m2": 16.3, "asymmetry": 0.13}, "F2": {"Vzz_1e21_V_per_m2": 14.9, "asymmetry": 0.06}, "F3": {"Vzz_1e21_V_per_m2": 15.3, "asymmetry": 0.13}}}, "structure": {"cell": {"a": 5.256, "b": 8.018, "c": 8.079, "alpha": 65.88, "beta": 79.46, "gamma": 73.3}, "sites": [["Rb", "2i", 0.1335, 0.1836, 0.1356], ["As", "2i", 0.3381, 0.5914, 0.2771], ["I", "2i", 0.2573, 0.1895, 0.6163], ["F", "2i", 0.1564, 0.5174, 0.1675], ["F", "2i", 0.335, 0.8011, 0.0762], ["F", "2i", 0.3602, 0.5267, 0.8067]], "relaxed_in": "r²SCAN", "starting_structure": "a calculated one from the Alexandria database"}, "ground_state": {"method": "r²SCAN", "program": "dft", "energy_above_hull_meV_per_atom": 0, "magnetic_order": "none"}, "notes_on_the_results": {"notes": ["By Löwdin's projections, I's p orbital along the axis of Vzz holds 1.89 electrons, and the two across it 1.83 each on average. These counts move charge from anions to cations, so they compare only between sites with like neighbours, and to about 0.03 electron. In our tests an imbalance of under 0.2 electron followed the gradient poorly.", "Where the asymmetry is near 1, Vzz's sign and axis say little.", "The remaining notes are on the crystal's structure and ground state.", "The crystal's relaxation moved far from the starting structure."]}, "run_times": {"this_property": ["r²SCAN single point with electric field gradients (12 atoms, 160 k-points): 9 s on 16 vCPUs (Intel Xeon).", "r²SCAN single point (12 atoms, 160 k-points): 17 s on 16 vCPUs (Intel Xeon).", "Together these used 6.9 vCPU-minutes."]}}